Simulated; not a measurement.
{"formula": "V2O3", "space_group": "Iba2", "property": "a calculation that gave no result", "of": {"calculation": "the dielectric response"}, "method": {"name": "the dielectric response, for the crystal as relaxed in r²SCAN+U (U = 1 eV on V)", "program": "dft"}, "notes": ["Perturbation theory here doesn't take r²SCAN+U with spin. So this calculation moves atoms for the vibrations and the Born charges, and takes the electronic permittivity from HSE06, or failing that from PBEsol. It also repeats the whole in PBEsol, for comparison.", "The remaining notes are on the crystal's structure and ground state.", "The crystal's structure is within 0.1 Å of space group Ibca.", "In our tests on oxides, the gap in r²SCAN with a U missed measured ones by 0.5 eV on average, and was about as often too wide as too narrow.", "r²SCAN+U can choose the wrong magnetic order, or give one to a crystal that really has none.", "With a U, an order of the d orbitals can distort a crystal far more than it really does."], "caution": "The crystal's structure or ground state is in some doubt; see the notes after the results.", "structure": {"cell": {"a": 9.404, "b": 9.488, "c": 9.328}, "sites": [["V", "4a", 0, 0, 0], ["V", "4b", 0, 0.5, 0.0611], ["V", "8c", 0.0017, 0.2492, 0.2802], ["V", "8c", 0.2168, 0.2499, 0.0297], ["V", "8c", 0.2489, 0.4688, 0.7807], ["O", "8c", 0.0931, 0.3915, 0.9057], ["O", "8c", 0.0944, 0.1076, 0.154], ["O", "8c", 0.1318, 0.3501, 0.6345], ["O", "8c", 0.1328, 0.1482, 0.4271], ["O", "8c", 0.1401, 0.1211, 0.8761], ["O", "8c", 0.1408, 0.3791, 0.1835]], "relaxed_in": "r²SCAN+U (U = 1 eV on V)", "starting_structure": "a calculated one from the Materials Project"}, "ground_state": {"method": "r²SCAN+U", "program": "dft", "energy_above_hull_meV_per_atom": 0, "magnetic_order": "antiferromagnetic", "kind_of_order_is_decided_in_this_method": false}, "notes_on_the_results": {"notes": ["It was stopped before it finished.", "The remaining notes are on the crystal's structure and ground state.", "The crystal's relaxation began in space group Ia-3 with 40 atoms in the primitive cell, and didn't keep that symmetry.", "The magnetic order is undecided, since the lowest states are too close to rank with confidence."]}, "run_times": {"this_calculation": ["r²SCAN+U finite-difference Γ-point phonons with their ground state, unfinished (40 atoms, 4×4×4 k-mesh, spin-polarised): 5.0 h on 16 vCPUs (AMD EPYC)."]}}